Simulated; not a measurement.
{"formula": "YSc3Ni2", "space_group": "Pmc2_1", "property": "orbital make-up of the electronic states", "method": {"name": "r²SCAN, with Löwdin's projections of the states", "program": "our DFT code", "known_error": "In our tests on 61 crystals, our DFT code and VASP agreed within 0.05 eV on a centre and 1 point on a share nine times in ten, but another choice of orbitals often changes a share by 10 to 60% of itself, and typically moves a centre by 0.1 eV, or by 0.3 for an early metal's d and 0.7 for a metal's p."}, "notes": ["Our DFT code projects the states on free atoms' orbitals, made orthogonal by Löwdin's method, and our own script averages over energy, so counts and shares are approximate.", "A shell's centre is the mean energy of the middle 80% of its filled states, over all its element's atoms, and its marks are the means around their 10% and 90% points. Its count includes its share of the bonds, so a formally empty shell has one too.", "Energies are from the Fermi level, and states are counted down to −12 eV, or −17 for Y 4d and Sc 3d. A shell may have gaps between its marks, so its centre is a mean and needn't be a level. Weight in a distant band can pull a mark far out, and the centre too.", "Densities of states are of both spins, and are converged to about 5%, except beside narrow peaks and in dips. Those at the Fermi level are averaged over about 0.1 eV, so beside a steep edge they take in its tail.", "The rest of the states lies in shells that aren't named, such as most elements' outer s, or in no orbital, as between the atoms. Most metals' empty p shells aren't projected on, so their neighbours' counts and shares take in part of that weight.", "The d shells of Y and Sc are wide enough to take in part of the neighbours' states, so their weight in the filled states and at the Fermi level can be too high."], "values": {"filled_shells": {"Y 4d": {"electrons_per_atom": 2.3, "centre_eV": -1.74, "lower_mark_eV": -3.3, "upper_mark_eV": -0.2}, "Sc 3d": {"electrons_per_atom": 1.8, "centre_eV": -1.46, "lower_mark_eV": -2.9, "upper_mark_eV": -0.2}, "Ni 3d": {"electrons_per_atom": 8.9, "centre_eV": -2.14, "lower_mark_eV": -2.6, "upper_mark_eV": -1.5}}, "states_at_the_fermi_level_per_eV_per_atom": 0.89, "mean_states_per_eV_per_atom_in_ranges_from_the_fermi_level": {"−1.5 to 0 eV": 0.79, "−0.3 to 0 eV": 1.01, "0 to 0.3 eV": 0.95, "0 to 1.5 eV": 1.12}, "shares_at_the_fermi_level_percent": {"Sc 3d": 51, "Y 4d": 18, "Ni 3d": 11, "the rest": 20}, "states_at_the_fermi_level_per_eV_per_atom_of_its_element": {"Y 4d": 0.94, "Sc 3d": 0.92, "Ni 3d": 0.29}}, "structure": {"cell": {"a": 3.425, "b": 8.881, "c": 8.095}, "sites": [["Y", "2a", 0, 0.0691, 0], ["Sc", "2a", 0, 0.2922, 0.3336], ["Sc", "2b", 0.5, 0.2253, 0.6824], ["Sc", "2b", 0.5, 0.4382, 0.0168], ["Ni", "2a", 0, 0.4278, 0.741], ["Ni", "2b", 0.5, 0.0792, 0.277]], "relaxed_in": "r²SCAN", "starting_structure": "a calculated one from the Alexandria database"}, "ground_state": {"method": "r²SCAN", "program": "our DFT code", "energy_above_hull_meV_per_atom": 52, "magnetic_order": "none"}, "notes_on_the_results": {"notes": ["Within 1.5 eV of the Fermi level the density of states, per eV and atom and averaged over about 0.1 eV, is highest (1.48) at +1.40 eV. Within 1.5 eV of the Fermi level it is lowest (0.53) at −0.75 eV."]}, "run_times": {"this_property": ["Our DFT code, r²SCAN single point with density of states (12 atoms, 200 k-points, 1,216-point k-mesh for the density of states): 91 s on 16 vCPUs (Intel Xeon)."]}}